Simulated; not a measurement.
{"formula": "Y4Mg", "space_group": "I4/mmm", "property": "Bader charges", "method": {"name": "r²SCAN, with Bader's analysis of the density", "program": "our DFT code", "known_error": "In our tests on over 100 crystals, our DFT code's and VASP's mean charges of an element differed by 0.01 e in the median, and by about 0.3 e at most, in perchlorates, where our DFT code's match a calculation with all the electrons."}, "notes": ["A Bader charge is not an oxidation state: in a salt it's usually smaller, and in an alloy it also counts how the atoms share the space.", "Our own script averages the atoms' charges, and gives any maximum of the density on a bond between two like atoms of a non-metal or metalloid to those atoms.", "Electrons between the atoms, as in an electride, count as an atom's unless the density has a maximum there.", "The remaining notes are on the crystal's structure and ground state.", "r²SCAN can give a metal moments that are too large, or that the real one lacks, and can choose the wrong order."], "caution": "Some of these results are doubtful; see the notes after them.", "structure": {"cell": {"a": 3.747, "c": 22.206}, "sites": [["Y", "4e", 0, 0, 0.1972], ["Y", "4e", 0, 0, 0.4095], ["Mg", "2a", 0, 0, 0]], "relaxed_in": "r²SCAN", "starting_structure": "a calculated one from the Alexandria database"}, "values": {"mean_charges_e": {"Y": null, "Mg": -0.95}, "mean_basin_volumes_Å3": {"Y": 29.7, "Mg": 32.2}, "electrons_outside_the_atoms_per_formula_unit": null}, "ground_state": {"method": "r²SCAN", "program": "our DFT code", "energy_above_hull_meV_per_atom": 27, "magnetic_order": "ferromagnetic", "kind_of_order_is_decided_in_this_method": false}, "notes_on_the_results": {"notes": ["The density has maxima away from the nuclei, whose 0.50 electrons per formula unit belong to no atom.", "Some are so faint that a small change of the density could remove them. Y has +0.36 e with them and about +0.24 without, so its charge is not settled.", "The basins leave out 3% of the cell, where the density is under 0.001 electrons per bohr³ or belongs to no atom.", "The remaining notes are on the crystal's structure and ground state.", "The magnetic order is undecided, since the lowest states are too close to rank with confidence."]}, "run_times": {"this_property": ["Our DFT code, r²SCAN single point with Bader charges, 2 runs (5 atoms, 800 k-points, spin-polarised): 58 s to 1.9 min each on 4 vCPUs (AMD EPYC)."]}}